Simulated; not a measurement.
{"guest": "S", "face": "ScSi(010)", "about": "S on the face and between the atoms under it. That bears on whether it gathers at the face of a growing film of ScSi, or is buried in it. The face was cut from the crystal with a = 3.98, b = 9.87, c = 3.66 Å, with Sc outermost.", "coverage": "1 S atom in the cell, or 1.7 on each nm²", "method": "Plane-wave PAW DFT in VASP 6.6.1, with its usual datasets at 450 eV. rev-vdW-DF2 made the structures, from the proposals of the learned potential PET-MAD. RPBE, BEEF-vdW and r²SCAN+rVV10 are single points on those, with all lengths scaled to each one's own lattice. The face is an ideal one, in a small cell with no other defect, and energies are electronic unless they say otherwise. The slab is Sc24Si24, 12.5 Å thick with its lowest 16 atoms held, in a cell of 0.58 nm² by 26.1 Å. Its k-mesh is 3×3 for structures and 4×4 shifted for energies, which are extrapolated from a Gaussian smearing of 0.2 eV, and have a dipole correction. The slab's runs have no spin, and each state was tested for a magnet from one start in rev-vdW-DF2. Against rev-vdW-DF2's, lengths are +1.2% in RPBE, +0.1% in BEEF-vdW, +0.2% in r²SCAN+rVV10. A depth is measured from the surface that a ball of radius 4 Å traces as it rolls over the film's nuclei. An atom is on the face where that is negative, shallow down to 2.15 Å, and deep from there to 4.3 Å.", "search": "PET-MAD relaxed 97 starts of the atom, on the face and under it, and found 7 minima that leave the other atoms on their sites. DFT relaxed the lowest few of each zone. A zone's state is the lowest that ended there. Any structure in which whole planes of the film had slid was set aside, even if lower, since these values are for the unfaulted film. PET-MAD then tried 31 bands between near minima, and 48 pushes of the atom. A top is the highest saddle that DFT converged on the lowest route that was found between two states, and was followed down on both sides. A route may begin at any site on the face whose depth is less than −0.8 Å, since moves along the face are taken to be easier. A lower state or route may exist, and a hop this near the face needn't have the bulk's barrier. Last, as a test, each buried state with a film atom over 0.6 Å off its clean site was shaken at random, by about 0.08 Å an atom, and relaxed again. One such shake can miss an unstable state.", "known_errors": ["Our check against measurements, mostly quoted ones, had only lone atoms in pure metals, with no halogen and only two on a lattice site. It added the interstitials' zero-point energies. For the deepest H's energy against the enthalpy of solution in the bulk, in 14 cases (H), rev-vdW-DF2 was off by a mean 0.11 eV (24% of their mean size), and by 21% in the changes between them, which met our mark. The first figure is 42% in RPBE, 52% in BEEF-vdW and 23% in r²SCAN+rVV10. For the face's state against the deepest, beside the enthalpy of segregation, in 15 cases (C, S, Si and H), rev-vdW-DF2 was off by a mean 0.29 eV (23% of their mean size), and by 56% in the changes between them, which missed our mark. The first figure is 25% in RPBE, 25% in BEEF-vdW and 30% in r²SCAN+rVV10. Those on a lattice site were off by 0.70 eV (50%) and 0.75 eV (79%), against measurements that we had marked beforehand as weak.", "For the barriers against measured ones, most of which are of diffusion in the bulk and were set beside the inner hop's, in 15 cases (C, H, N and O), rev-vdW-DF2 was off by a mean 0.24 eV (18% of their mean size), and by 34% in the changes between them, which missed our mark. The first figure is 17% in RPBE, 19% in BEEF-vdW and 19% in r²SCAN+rVV10.", "In random samples, the differences between a case's states and tops moved by a mean 0.01 eV (1% of their mean size) and at most 0.10 eV, in 174 cases, with two more k-points each way in rev-vdW-DF2. Lone atoms' formation energies then moved by a mean 0.01 eV (1% of their mean size) and at most 0.14 eV, in 171 cases. The Bader charges' grid wasn't tested.", "Our DFT code, a second code with its own datasets, differed on the energies between states and tops by a mean 0.02 eV (1% of their mean size) and at most 0.14 eV, in 122 cases, and in r²SCAN+rVV10 by a mean 0.02 eV (1% of their mean size) and at most 0.15 eV, in 122 cases. It didn't repeat the formation energies.", "On lattice sites, a larger slab moved those differences in rev-vdW-DF2 by a mean 0.11 eV (13% of their mean size) and at most 0.53 eV, in 18 cases, and the formation energies by a mean 0.09 eV (5% of their mean size) and at most 0.59 eV, in 20 cases.", "Between the atoms, a larger slab moved those differences in rev-vdW-DF2 by a mean 0.08 eV (4% of their mean size) and at most 0.37 eV, in 9 cases, and the formation energies by a mean 0.05 eV (4% of their mean size) and at most 0.20 eV, in 9 cases.", "With three times the starts, on the same potential, 1 of 119 states and 1 of 15 tops were new or over 0.05 eV lower."], "states": {"on the face": {"formation_energy_eV": {"from": "H2S less H2, in the gas", "rev-vdW-DF2": -2.27, "RPBE": -1.78, "BEEF-vdW": -2.15, "r²SCAN+rVV10": -2.29, "range": "0.51 eV, 24% of their mean size", "signs": "agree"}, "in_rev-vdW-DF2": {"depth_Å": -2.2, "height_over_the_clean_face's_outermost_atoms_Å": 1.36, "nearest_neighbours_Å": {"Si": [2.21]}, "bader_charge_e": -1.34, "largest_move_of_a_film_atom_Å": 0.46, "strain_energy_of_the_film_without_its_guests_on_the_structures_mesh_eV": 0.6, "wavenumbers_cm-1": "93 96 300", "it_and_its_neighbours_Å": "S 0.00 0.00 1.36; Si 0.00 0.00 -0.85"}}, "shallow": {"formation_energy_eV": {"from": "H2S less H2, in the gas", "rev-vdW-DF2": 1.49, "RPBE": 2.09, "BEEF-vdW": 1.87, "r²SCAN+rVV10": 1.79, "range": "0.60 eV, 33% of their mean size", "signs": "agree"}, "energy_over_that_on_the_face_eV": {"rev-vdW-DF2": 3.76, "RPBE": 3.87, "BEEF-vdW": 4.02, "r²SCAN+rVV10": 4.08, "range": "0.32 eV, 8% of their mean size", "signs": "agree"}, "in_rev-vdW-DF2": {"depth_Å": 2.13, "height_over_the_clean_face's_outermost_atoms_Å": -2.48, "nearest_neighbours_Å": {"Si": [2.13], "Sc": [2.37, 2.37, 2.43, 2.54]}, "bader_charge_e": -1.51, "largest_move_of_a_film_atom_Å": 0.83, "strain_energy_of_the_film_without_its_guests_on_the_structures_mesh_eV": 2.86, "wavenumbers_cm-1": "300 339 389", "it_and_its_neighbours_Å": "S 0.00 0.00 -2.48; Si 1.98 0.00 -1.68; Sc -0.96 -2.15 -2.77; Sc -0.96 2.15 -2.77; Sc -0.52 0.00 -0.10; Sc 1.26 0.00 -4.68"}}, "deep": {"formation_energy_eV": {"from": "H2S less H2, in the gas", "rev-vdW-DF2": 0.29, "RPBE": 0.9, "BEEF-vdW": 0.67, "r²SCAN+rVV10": 0.5, "range": "0.61 eV, 103% of their mean size", "signs": "agree"}, "energy_over_that_on_the_face_eV": {"rev-vdW-DF2": 2.56, "RPBE": 2.68, "BEEF-vdW": 2.82, "r²SCAN+rVV10": 2.79, "range": "0.26 eV, 10% of their mean size", "signs": "agree"}, "in_rev-vdW-DF2": {"depth_Å": 3.07, "height_over_the_clean_face's_outermost_atoms_Å": -3.33, "nearest_neighbours_Å": {"Sc": [2.35, 2.35, 2.42, 2.42], "Si": [2.43, 2.43]}, "bader_charge_e": -1.42, "largest_move_of_a_film_atom_Å": 0.27, "strain_energy_of_the_film_without_its_guests_on_the_structures_mesh_eV": 1.05, "wavenumbers_cm-1": "286 311 381", "it_and_its_neighbours_Å": "S 0.00 0.00 -3.33; Sc -2.21 0.00 -2.51; Sc 2.21 0.00 -2.51; Sc 0.00 -1.87 -4.86; Sc 0.00 1.87 -4.86; Si 0.00 1.91 -1.83; Si 0.00 -1.91 -1.83"}}}, "barriers": {"rates": "By transition-state theory for one atom, at kT/h over the highest in free energy of the top and the two states, with no tunnelling or count of equivalent paths. Only that atom vibrates, harmonically and as in rev-vdW-DF2, with modes under 50 cm⁻¹ raised to that. At a top it has the two modes across its own motion.", "°C": [200, 300, 400], "from the face to the shallow state": {"route": "PET-MAD's route has 5 saddles, of which DFT tried the highest 1. DFT tried the tops of 2 routes.", "inward": {"barrier_eV": {"rev-vdW-DF2": 3.8, "RPBE": 3.88, "BEEF-vdW": 4.03, "r²SCAN+rVV10": 4.11, "range": "0.31 eV, 8% of their mean size"}, "rev-vdW-DF2_zero_point_change_to_the_top_eV": 0.01, "rev-vdW-DF2_prefactor_at_300_°C_per_s": "8.7e+11", "log10_rate_constant_per_s": {"rev-vdW-DF2": [-28.7, -21.6, -16.6], "RPBE": [-29.5, -22.3, -17.2], "BEEF-vdW": [-31.1, -23.6, -18.3], "r²SCAN+rVV10": [-31.9, -24.3, -18.9], "range": [3.2, 2.7, 2.3]}}, "outward": {"no_single_barrier_or_rate": "On PET-MAD the route passes a minimum 4.1 eV under this state, at a depth of -1.8 Å, from which it has to climb 2.1 eV. If it is that deep, it would hold the atom, and the top's height wouldn't give the time that this way takes.", "top_over_this_state_eV": {"rev-vdW-DF2": 0.04, "RPBE": 0.01, "BEEF-vdW": 0.02, "r²SCAN+rVV10": 0.02, "range": "0.03 eV, of values near zero"}}, "top_in_rev-vdW-DF2": {"depth_Å": 2.17, "height_over_the_clean_face's_outermost_atoms_Å": -2.49, "nearest_neighbours_Å": {"Si": [2.14], "Sc": [2.41, 2.41, 2.48, 2.5]}, "bader_charge_e": -1.5, "largest_move_of_a_film_atom_Å": 1.12, "strain_energy_of_the_film_without_its_guests_on_the_structures_mesh_eV": 3.26, "wavenumbers_cm-1": "332 339", "it_and_its_neighbours_Å": "S 0.00 0.00 -2.49; Si 1.76 0.00 -1.27; Sc -1.18 -2.08 -2.77; Sc -1.18 2.09 -2.77; Sc -0.75 0.00 -0.14; Sc 0.96 0.00 -4.81"}, "minima_on_its_two_sides_in_rev-vdW-DF2": {"outer": {"is": "with one of the film's atoms moved by over 1.5 Å", "depth_Å": 2.41, "eV_against_the_top_on_the_structures_mesh": -2.54}, "inner": {"is": "shallow", "depth_Å": 2.13, "eV_against_the_top_on_the_structures_mesh": -0.04}}}, "from the shallow state to the deep state": {"route": "PET-MAD's route has 2 saddles, of which DFT tried the highest 1. DFT tried the tops of 2 routes.", "inward": {"no_single_barrier_or_rate": "In rev-vdW-DF2 on the structures' mesh, the route passes a minimum 2.49 eV under this state, at a depth of 2.4 Å, from which it has to climb 1.34 eV. That minimum would hold the atom, and the top's height wouldn't give the time that this way takes.", "top_over_this_state_eV": {"rev-vdW-DF2": 0.04, "RPBE": 0.01, "BEEF-vdW": 0.02, "r²SCAN+rVV10": 0.02, "range": "0.03 eV, of values near zero"}}, "outward": {"no_single_barrier_or_rate": "In rev-vdW-DF2 on the structures' mesh, the route passes a minimum 1.34 eV under this state, at a depth of 2.4 Å, from which it has to climb 2.54 eV. That minimum would hold the atom, and the top's height wouldn't give the time that this way takes.", "top_over_this_state_eV": {"rev-vdW-DF2": 1.24, "RPBE": 1.21, "BEEF-vdW": 1.21, "r²SCAN+rVV10": 1.31, "range": "0.10 eV, 8% of their mean size"}}, "top_in_rev-vdW-DF2": {"depth_Å": 2.16, "height_over_the_clean_face's_outermost_atoms_Å": -2.49, "nearest_neighbours_Å": {"Si": [2.14], "Sc": [2.41, 2.41, 2.48, 2.5]}, "bader_charge_e": -1.5, "largest_move_of_a_film_atom_Å": 1.12, "strain_energy_of_the_film_without_its_guests_on_the_structures_mesh_eV": 3.26, "wavenumbers_cm-1": "332 337", "it_and_its_neighbours_Å": "S 0.00 0.00 -2.49; Si 1.76 0.00 -1.27; Sc -1.18 -2.08 -2.77; Sc -1.18 2.09 -2.77; Sc -0.75 0.00 -0.14; Sc 0.96 0.00 -4.81"}, "minima_on_its_two_sides_in_rev-vdW-DF2": {"outer": {"is": "shallow", "depth_Å": 2.13, "eV_against_the_top_on_the_structures_mesh": -0.04}, "inner": {"is": "with one of the film's atoms moved by over 1.5 Å", "depth_Å": 2.41, "eV_against_the_top_on_the_structures_mesh": -2.54}}}}, "doubts": ["Some of these results are doubtful; see the notes after them."], "notes_on_the_results": {"doubts": ["The shallow state may be a magnet, as its test with spin gave no usable energy.", "The shallow state isn't the lowest that was found. A structure with one of the film's atoms moved by over 1.5 Å lies 1.74 eV lower, in rev-vdW-DF2 on the structures' mesh, and such structures weren't sought for themselves.", "The deep state isn't the lowest that was found. A structure with one of the film's atoms moved by over 1.5 Å lies 1.34 eV lower, in rev-vdW-DF2 on the structures' mesh, and such structures weren't sought for themselves.", "The top before the shallow state may be a magnet, as its test with spin gave no usable energy.", "The top before the shallow state has a whole plane of the film shifted sideways by 0.3 Å, so its energy may depend on the slab's size.", "The top before the shallow state may be too high, as another route couldn't be settled in DFT. Its proposed saddle didn't converge.", "The top before the deep state has a whole plane of the film shifted sideways by 0.3 Å, so its energy may depend on the slab's size.", "The top before the deep state may be too high, as another route couldn't be settled in DFT. Its proposed saddle didn't converge."]}, "run_times": ["rev-vdW-DF2 single points on a crystal at several volumes in VASP (4 atoms): 665 s on 16 vCPUs (AMD EPYC).", "RPBE single points on a crystal at several volumes in VASP (4 atoms): 237 s on 16 vCPUs (AMD EPYC).", "BEEF-vdW single points on a crystal at several volumes in VASP (4 atoms): 801 s on 16 vCPUs (Intel Xeon).", "r²SCAN+rVV10 single points on a crystal at several volumes in VASP (4 atoms): 716 s on 16 vCPUs (Intel Xeon).", "a search with the learned potential PET-MAD, 6 runs (48 to 49 atoms): 3 to 1,560 s each on 16 vCPUs (AMD EPYC, Intel Xeon).", "rev-vdW-DF2 relaxation of a slab in VASP, with the learned potential PET-MAD choosing the steps, 11 runs (48 to 49 atoms): 320 to 656 s each on 16 vCPUs (AMD EPYC, Intel Xeon).", "rev-vdW-DF2 single point on a slab in VASP, with Bader's charges by critic2, 7 runs (48 to 49 atoms): 333 to 656 s each on 16 vCPUs (AMD EPYC, Intel Xeon).", "RPBE, BEEF-vdW and r²SCAN+rVV10 single points on a slab in VASP, 6 runs (48 to 49 atoms): 854 to 2,024 s each on 16 vCPUs (AMD EPYC, Intel Xeon).", "rev-vdW-DF2 test for spin in VASP (48 atoms): 1,075 s on 16 vCPUs (Intel Xeon).", "rev-vdW-DF2 test for spin, force constants of a guest, and single point without it in VASP, 5 runs (49 atoms): 1,515 to 6,256 s each on 16 vCPUs (AMD EPYC, Intel Xeon).", "rev-vdW-DF2 search for a saddle in VASP, with the learned potential PET-MAD choosing the steps, 4 runs (49 atoms): 682 to 1,432 s each on 16 vCPUs (AMD EPYC).", "rev-vdW-DF2 relaxations from a saddle's two sides in VASP, with the learned potential PET-MAD choosing the steps, 2 runs (49 atoms): 1,763 to 3,316 s each on 16 vCPUs (AMD EPYC, Intel Xeon).", "rev-vdW-DF2 relaxation of a molecule, and its single points in four functionals, in VASP, 2 runs (2 to 3 atoms): 132 to 206 s each on 16 vCPUs (AMD EPYC)."]}